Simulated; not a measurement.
{"material": "amorphous SiO₂/largely crystalline HfO₂ with an oxide layer of 75% Li and 25% Sc", "family": "dipole layers between amorphous silica and largely crystalline hafnia", "design": {"dopant": "Li", "codopant": "Sc", "share": 25}, "added_cations_1e14_per_cm2": {"Li": 5.44, "Sc": 1.81}, "method": "Learned potentials made this structure. NEP89 quenched the two films, and PET-MAD relaxed them, and then, with every mass set to 25 u, melted the middle of the stack at 5000 K, held it at 3200 K for 4.5 ps, cooled it to 1400 K in 9 ps and then to 100 K, and relaxed it. r²SCAN at 500 eV (PAW, Γ point, dipole correction) then relaxed it for up to 12 steps, towards 0.12 eV/Å. Atoms tagged 0 stayed where the potentials put them, and those tagged 2 moved as one body. The undoped stacks' and crystalline oxides' values were calculated beforehand in the DFT code, with the same PAW files. A threshold shift is the vacuum step of a blank, which is the same stack with a layer of HfO₂, less this stack's.", "check_against_measurements": "This method missed its check: for six elements, differences between mean shifts were 0.32 V off, where 0.25 was allowed and predicting no change gives 0.44. That supports a large change's direction, and not its size. The other quantities are unchecked. No measured shift was compared for Li. Measured with Sc alone, in other stacks: −0.05 V for a whole film of its oxide, with fixed charge taken out (Adachi et al., ECS Transactions 11(4), 157, 2007).", "limits": "There is no silicon channel, gate metal or fixed charge, and the layer was put at the interface by hand. The potentials have no explicit long-range electrostatics. PET-MAD's energies favour large dipoles more than r²SCAN's do, so it probably exaggerates differences between layers. The slab's free faces can set its gap. The melt's height is fixed by an assumed volume for each oxide, which the added thickness mostly repeats.", "note": "This is one small glass. Its step scatters from glass to glass by 0.6 to 1.2 V, depending on the layer, so only the mean of many is a prediction. A state's shares are as the DFT code divides it among the atoms, and another division would give other shares.", "zero_of_the_shifts": "The blank only adds HfO₂ to HfO₂, which should shift nothing, yet its vacuum step lies 0.26 ± 0.05 V from that of the stack with no layer, for an unknown cause. So the zero of these shifts is unsure by about that much, and those from the blank were mostly more negative than the measured ones.", "threshold_shift_of_all_cells_V": {"mean": -0.676, "standard_error": 0.066, "cells": 127, "mean_from_the_stack_with_no_layer": -0.414}, "r2SCAN": {"vacuum_step_hafnia_less_silica_eV": -1.766, "slab_gap_eV": 3.724, "highest_filled_state_shares": {"O": 0.91, "Si": 0.01, "Hf": 0.03, "Li": 0.05, "Sc": 0.0}, "lowest_empty_state_shares": {"O": 0.39, "Si": 0.0, "Hf": 0.61, "Li": 0.0, "Sc": 0.0}, "threshold_shift_V": -0.161, "largest_force_left_eV_per_angstrom": 0.108, "dopants": {"Li": {"effective_coordination_number": 2.87, "oxygen_bond_angstrom": 1.975, "share_of_its_oxygens_on_Si": 0.5, "share_of_its_oxygens_on_Hf": 0.57}, "Sc": {"effective_coordination_number": 4.8, "oxygen_bond_angstrom": 2.083, "share_of_its_oxygens_on_Si": 0.56, "share_of_its_oxygens_on_Hf": 0.44}}, "Si_O_Si_bridges": 44, "oxygens_on_one_Si": 8, "O_O_bonds": 0}, "structure_from_the_learned_potentials": {"cell_angstrom": [10.5, 10.5, 28.0], "elements": "O O O O Si O O Si Si Si O O Si O O O O Si Si O O O O O Si Si O Si O O O O O Si Si Si O Si Si Si Si O O O O O O Si O O O O O O O O O O Si Si Si O O Si O O Si O O O Si O O O O O Hf O O Hf O O O O Hf O O O O O O O Hf O Hf O Hf O O Hf O O Hf Hf Hf Hf O Hf Hf O O Hf O O Hf O O O O O O Hf Hf O Hf O O O O O Hf Hf Hf O O Hf O Hf O O Hf O O O O Li O Li Sc Li Sc O O O Li Li Li O", "tags": "10110100000110001001000101100101011111111000110110010101111011101001000121111222212212211111221112221112111221121212212121112112121222221221122211111111111111", "positions_angstrom": [[1.177, 5.902, 10.902], [8.428, 9.501, 7.564], [1.284, 2.522, 9.715], [9.63, 4.585, 12.078], [6.46, 1.243, 6.087], [8.628, 6.876, 11.63], [7.334, 5.438, 5.804], [0.918, 10.482, 6.601], [5.293, 10.36, 8.332], [8.407, 6.592, 6.263], [3.147, 2.494, 6.17], [7.673, 5.402, 14.182], [7.472, 8.002, 11.403], [2.041, 4.934, 6.14], [6.105, 4.55, 8.054], [6.341, 0.931, 7.68], [5.282, 0.112, 9.931], [0.314, 2.493, 8.414], [7.405, 8.448, 8.259], [1.674, 9.511, 10.445], [0.814, 1.424, 7.324], [8.409, 8.034, 5.432], [5.873, 8.886, 7.871], [4.734, 5.251, 10.262], [0.693, 5.272, 7.008], [6.236, 1.408, 13.783], [5.546, 1.366, 12.259], [3.574, 0.929, 6.216], [9.287, 2.164, 8.807], [5.267, 2.733, 9.893], [3.861, 0.274, 7.691], [2.951, 9.532, 12.929], [2.281, 0.068, 5.703], [0.458, 9.332, 9.381], [0.72, 5.058, 12.231], [6.366, 4.498, 14.126], [0.79, 5.924, 13.544], [0.321, 6.354, 9.606], [9.07, 1.274, 10.158], [8.683, 5.374, 11.037], [1.714, 9.972, 12.022], [7.872, 6.982, 7.755], [10.147, 10.115, 5.653], [5.003, 0.852, 5.417], [4.97, 1.142, 14.781], [10.336, 7.879, 9.634], [0.218, 3.897, 7.673], [5.907, 1.438, 10.663], [1.965, 1.132, 11.914], [9.927, 5.966, 6.237], [1.153, 6.205, 8.236], [7.186, 4.814, 10.92], [7.592, 0.254, 5.427], [0.362, 9.711, 12.868], [3.555, 4.084, 8.181], [7.522, 1.332, 10.553], [7.764, 9.133, 12.449], [5.402, 4.893, 12.845], [1.031, 2.299, 11.315], [6.264, 4.364, 6.422], [5.811, 5.558, 11.436], [9.778, 10.364, 9.804], [9.471, 5.427, 9.618], [4.898, 4.13, 9.094], [9.946, 1.882, 11.409], [6.743, 2.852, 5.972], [3.355, 4.049, 6.555], [1.457, 3.597, 12.188], [0.94, 9.397, 7.805], [4.732, 4.597, 5.867], [8.635, 9.6, 5.954], [7.473, 8.501, 9.86], [4.49, 9.616, 20.767], [2.732, 0.838, 18.745], [9.798, 0.944, 14.964], [3.027, 6.109, 16.767], [9.745, 4.31, 17.184], [7.258, 0.87, 22.527], [1.96, 9.614, 20.561], [0.718, 2.616, 22.149], [7.258, 7.872, 22.539], [6.034, 7.171, 11.615], [7.258, 4.365, 22.533], [4.815, 4.37, 22.576], [3.721, 0.902, 16.31], [4.815, 7.864, 22.578], [4.494, 2.618, 20.762], [8.108, 7.873, 18.808], [5.934, 4.166, 18.377], [8.431, 4.341, 18.947], [3.19, 4.478, 18.917], [0.703, 4.417, 18.611], [5.963, 2.617, 22.156], [9.737, 9.616, 20.77], [4.425, 4.653, 17.103], [5.383, 4.458, 15.408], [7.12, 2.561, 18.47], [4.816, 0.869, 22.578], [7.209, 6.125, 20.578], [5.962, 9.616, 22.159], [0.279, 6.203, 16.801], [5.488, 6.439, 17.488], [9.472, 0.859, 16.859], [0.713, 6.117, 22.152], [1.986, 2.782, 18.468], [1.84, 9.439, 18.452], [7.324, 0.344, 14.22], [3.375, 7.866, 21.047], [5.958, 6.117, 22.159], [0.41, 2.267, 17.336], [5.45, 9.077, 17.612], [8.622, 7.868, 21.06], [8.297, 2.656, 16.854], [7.208, 9.618, 20.574], [7.138, 5.969, 18.447], [4.492, 6.119, 20.759], [10.07, 4.37, 22.58], [8.15, 9.687, 16.837], [2.011, 7.87, 22.525], [8.441, 0.9, 18.93], [9.738, 6.12, 20.766], [1.713, 6.182, 18.362], [6.972, 9.841, 18.442], [5.897, 1.092, 18.038], [3.378, 4.368, 21.044], [2.318, 1.081, 15.076], [4.963, 8.242, 14.944], [1.965, 2.619, 20.561], [8.381, 6.001, 16.915], [2.012, 4.364, 22.518], [4.246, 7.87, 16.652], [3.38, 0.867, 21.044], [8.626, 4.369, 21.059], [10.071, 0.868, 22.578], [9.741, 2.62, 20.766], [0.717, 9.614, 22.151], [3.092, 7.845, 18.863], [8.628, 0.868, 21.056], [2.011, 0.865, 22.515], [0.521, 7.818, 18.695], [9.558, 7.918, 17.146], [1.962, 6.123, 20.565], [10.069, 7.865, 22.583], [7.214, 2.622, 20.572], [10.006, 4.045, 15.263], [1.712, 9.821, 14.556], [6.874, 2.915, 13.928], [4.364, 8.389, 13.219], [9.582, 5.953, 14.582], [3.419, 0.941, 13.355], [9.112, 9.744, 13.827], [2.903, 9.483, 16.692], [0.21, 9.809, 17.305], [3.398, 2.812, 16.978], [0.826, 2.258, 15.035], [6.445, 9.384, 15.183], [8.696, 2.723, 14.688], [9.458, 8.046, 15.105]]}, "structure_after_r2SCAN": {"cell_angstrom": [10.5, 10.5, 28.0], "elements": "O O O O Si O O Si Si Si O O Si O O O O Si Si O O O O O Si Si O Si O O O O O Si Si Si O Si Si Si Si O O O O O O Si O O O O O O O O O O Si Si Si O O Si O O Si O O O Si O O O O O Hf O O Hf O O O O Hf O O O O O O O Hf O Hf O Hf O O Hf O O Hf Hf Hf Hf O Hf Hf O O Hf O O Hf O O O O O O Hf Hf O Hf O O O O O Hf Hf Hf O O Hf O Hf O O Hf O O O O Li O Li Sc Li Sc O O O Li Li Li O", "tags": "10110100000110001001000101100101011111111000110110010101111011101001000121111222212212211111221112221112111221121212212121112112121222221221122211111111111111", "positions_angstrom": [[1.205, 5.869, 10.864], [8.428, 9.501, 7.564], [1.26, 2.569, 9.73], [9.602, 4.691, 12.11], [6.46, 1.243, 6.087], [8.578, 6.968, 11.66], [7.334, 5.438, 5.804], [0.918, 10.482, 6.601], [5.293, 10.36, 8.332], [8.407, 6.592, 6.263], [3.147, 2.494, 6.17], [7.567, 5.608, 13.986], [7.394, 8.063, 11.39], [2.041, 4.934, 6.14], [6.105, 4.55, 8.054], [6.341, 0.931, 7.68], [5.278, 0.121, 9.929], [0.314, 2.493, 8.414], [7.405, 8.448, 8.259], [1.747, 9.587, 10.361], [0.814, 1.424, 7.324], [8.409, 8.034, 5.432], [5.873, 8.886, 7.871], [4.701, 5.295, 10.202], [0.693, 5.272, 7.008], [6.208, 1.582, 13.742], [5.506, 1.432, 12.234], [3.574, 0.929, 6.216], [9.287, 2.164, 8.807], [5.269, 2.75, 9.89], [3.861, 0.274, 7.691], [2.968, 9.579, 12.85], [2.281, 0.068, 5.703], [0.48, 9.36, 9.379], [0.722, 5.118, 12.229], [6.297, 4.657, 14.021], [0.803, 6.086, 13.467], [0.332, 6.374, 9.604], [9.062, 1.289, 10.154], [8.65, 5.468, 11.053], [1.745, 10.025, 11.943], [7.872, 6.982, 7.755], [10.147, 10.115, 5.653], [5.003, 0.852, 5.417], [4.987, 1.312, 14.769], [10.383, 7.906, 9.68], [0.218, 3.897, 7.673], [5.896, 1.451, 10.654], [1.955, 1.185, 11.888], [9.927, 5.966, 6.237], [1.153, 6.205, 8.236], [7.156, 4.905, 10.925], [7.592, 0.254, 5.427], [0.35, 9.726, 12.69], [3.555, 4.084, 8.181], [7.514, 1.33, 10.554], [7.58, 9.2, 12.452], [5.269, 5.001, 12.775], [1.004, 2.344, 11.324], [6.264, 4.364, 6.422], [5.75, 5.628, 11.381], [9.795, 10.385, 9.823], [9.45, 5.494, 9.645], [4.898, 4.13, 9.094], [9.908, 1.934, 11.42], [6.743, 2.852, 5.972], [3.355, 4.049, 6.555], [1.392, 3.626, 12.242], [0.94, 9.397, 7.805], [4.732, 4.597, 5.867], [8.635, 9.6, 5.954], [7.496, 8.544, 9.852], [4.132, 9.828, 20.459], [2.494, 1.002, 18.432], [9.813, 1.13, 14.66], [2.775, 6.3, 16.448], [9.451, 4.498, 16.88], [6.901, 1.082, 22.219], [1.603, 9.826, 20.253], [0.361, 2.828, 21.841], [6.901, 8.084, 22.23], [5.952, 7.245, 11.534], [6.9, 4.577, 22.225], [4.458, 4.582, 22.267], [3.725, 0.968, 16.309], [4.457, 8.076, 22.27], [4.136, 2.83, 20.454], [7.741, 8.121, 18.52], [5.634, 4.422, 18.16], [8.134, 4.543, 18.658], [2.87, 4.708, 18.621], [0.43, 4.606, 18.254], [5.606, 2.829, 21.848], [9.379, 9.828, 20.462], [4.153, 4.847, 16.862], [5.343, 4.628, 15.322], [6.832, 2.812, 18.174], [4.459, 1.081, 22.27], [6.852, 6.337, 20.27], [5.604, 9.828, 21.851], [0.002, 6.431, 16.467], [5.181, 6.75, 17.325], [9.137, 1.084, 16.455], [0.356, 6.329, 21.844], [1.712, 2.959, 18.137], [1.506, 9.628, 18.129], [7.368, 0.568, 14.112], [3.018, 8.078, 20.739], [5.6, 6.329, 21.851], [0.122, 2.405, 17.07], [4.945, 9.619, 17.181], [8.265, 8.08, 20.752], [8.03, 2.874, 16.576], [6.85, 9.83, 20.266], [6.847, 6.188, 18.169], [4.135, 6.33, 20.451], [9.713, 4.582, 22.272], [7.802, 9.866, 16.542], [1.654, 8.082, 22.217], [8.039, 1.086, 18.619], [9.381, 6.332, 20.458], [1.433, 6.38, 18.028], [6.616, 10.072, 18.105], [5.546, 1.404, 17.746], [3.021, 4.58, 20.736], [2.37, 1.19, 14.971], [4.886, 8.276, 14.686], [1.608, 2.831, 20.253], [8.118, 6.228, 16.666], [1.654, 4.575, 22.21], [3.986, 8.064, 16.319], [3.023, 1.079, 20.736], [8.269, 4.581, 20.75], [9.714, 1.08, 22.27], [9.383, 2.832, 20.458], [0.359, 9.826, 21.843], [2.768, 8.041, 18.588], [8.271, 1.08, 20.748], [1.654, 1.076, 22.207], [0.206, 7.998, 18.395], [9.252, 8.141, 16.899], [1.605, 6.335, 20.257], [9.712, 8.077, 22.274], [6.856, 2.834, 20.264], [9.846, 4.242, 15.002], [1.757, 9.946, 14.542], [6.834, 3.099, 13.779], [4.329, 8.358, 12.939], [9.511, 6.196, 14.366], [3.444, 1.013, 13.351], [9.105, 9.919, 13.593], [2.508, 9.533, 16.366], [-0.182, 10.053, 17.117], [3.228, 2.987, 16.77], [0.871, 2.277, 14.896], [6.464, 9.355, 14.678], [8.848, 3.0, 13.937], [9.281, 8.286, 14.87]]}, "run_times": ["melt and quench of 2 cells with the learned potential PET-MAD, 64 runs (158 atoms): 2,094 to 6,253 s each on 4 vCPUs (AMD EPYC, Intel Xeon).", "r²SCAN relaxation, 127 runs (158 atoms): 86 to 1,004 s each on 16 vCPUs (AMD EPYC, Intel Xeon).", "HSE06 single point, 4 runs (158 atoms): 359 to 595 s each on 16 vCPUs (AMD EPYC, Intel Xeon)."]}